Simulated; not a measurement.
{"property": "hyperfine couplings of a paramagnetic defect, as ESR and ENDOR would see them", "host": "silicon", "formula": "Si", "defect": "a vacancy of Si next to an interstitial Li", "symbol": "v_Si–Li_i", "charge": 1, "spin_S": "1", "method": "Every coupling is calculated by DFT, and not measured, in the plane-wave PAW program VASP 6.6.1 (a patched build), with the tensors as in Szász, Hornos, Marsman and Gali (Phys. Rev. B 88, 075202). Each is under its method's name: the screened hybrid HSE06; DD-PBE0, an unscreened hybrid with a share of 1/ε∞ = 0.089 of exact exchange (with ε∞ from HSE06 in our DFT code); the meta-GGA r²SCAN; or the GGA PBEsol. With less exact exchange a trapped carrier tends to spread further. The cell has 216 sites, on r²SCAN's lattice from our DFT code, with the Γ point alone, a cutoff of 435 eV and the PAW files Li_sv_GW and Si_GW. The starting structure and the spin came from an earlier search over sites, shapes and spins, in r²SCAN and HSE06 in our DFT code. HSE06 relaxed it at that spin, aiming at forces under 0.05 eV/Å. Each method was then made self-consistent at that one structure and spin, from HSE06's orbitals. To show the one k-point's error, which is probably smaller in the hybrids, PBEsol was also run on a 2×2×2 Monkhorst–Pack mesh. It leaves out the frozen core's polarisation at Si. The calculation is scalar-relativistic, with no spin–orbit coupling, and so has no g shift and no orbital term. It has no vibrations either. Nuclear spins, moments and abundances are from EasySpin's table, after Stone (IAEA INDC(NDS)-0658 and 0650).", "lab_check": "For nuclei other than transition-metal guests' own, the method passed its check against 73 measured couplings of 45 centres: HSE06's median error in a coupling's size was 7%, with 65 within 30%. DD-PBE0's was 7%, r²SCAN's 10% and PBEsol's 19%. HSE06's median error in 16 measured quadrupole couplings' sizes was 8%, and 58 of 71 centres had the point group of their source's model. Signs weren't checked, and many of the measured values were read from abstracts or from others' tables. Another 8 measured centres have no finished calculation.", "known_error": "In tests in HSE06 on a few centres, the largest coupling of the atom with the most spin changed by up to 7% in a cell twice as large (5 centres, in SiC, AlN, Si₃N₄ and HfO₂), by up to 3% with a higher cutoff and finer grids (9 centres), and by under 1% when relaxed further (10). In the first two of those tests, weaker couplings changed by up to 11% and 6%. All of those were at the Γ point. For five more centres in smaller cells of InGaZnO₄, In₂O₃ and ZnO, three of them at a mean-value point, the higher cutoff and finer grids changed none by over 4%. In narrower gaps the spin reaches further, and the errors are larger: for Se⁺ in Si, in PBEsol, 512 sites on a mesh changed the nearest Si's coupling by about 20%, and a weaker one by over a factor of two. Each PAW file was tested on a few small radicals or free ions, against all-electron X2C in PySCF in the same functional, with the coupling's operator by our own code. Each isotope below has VASP's error in a for the worst test with s-like spin, and for the worst with pure p or d spin, whose a comes from polarisation alone, where there was such a test. Those errors are percentages of the all-electron HSE06 value, and a positive one lies on the side away from zero. With p or d spin, much of r²SCAN's and PBEsol's difference from HSE06 in a is this error in the core's treatment, so b and the atoms' spins compare the functionals more fairly. The field gradients weren't tested in that way. Quadrupole couplings of B, Zn, Ga, Ge and In may be somewhat off. Searching 61 defects again, with three times the random moves, found a lower state at 7 of their 183 stable charges (4%).", "definitions": "Couplings are for H = S·A·I, with the state's whole spin S, and include the sign of the isotope's magnetic moment. The isotropic part a is the contact term. The axial part b is half of the dipolar principal value of largest size, so an axial tensor has a + 2b along its axis and a − b across it. At g = 2, 28.0 MHz splits a line by 1 mT. Vzz is the electric field gradient's principal value of largest size, and η is |Vxx − Vyy|/|Vzz|. In the methods other than HSE06, b and Vzz are from the principal values whose axes lie nearest to HSE06's. An atom's spin is the net spin, in electrons, of all the space that is nearer to it than to any other atom, so a vacancy's is shared among its neighbours. The parts by angular momentum are those within its PAW sphere, which misses much of a diffuse orbital and can take in some of a neighbour's. Places are in Å from the defect's middle. They and the axes are in the Cartesian frame of the primitive cell below. A small v is a vacancy.", "notes": ["Another state, with Sz = 0, was relaxed too, and in HSE06 lies 0.06 eV above this one. That one has opposed spins, and so is a mixture of spin states, whose own energies usually lie further apart.", "The quadrupole coupling of Li may be somewhat too large. "], "structure_in_HSE06": {"in_words": "One Li lies 0.66 Å from a 4-fold site of Si, with 4 Si at 2.48 to 2.94 Å.", "atoms_as_element_x_y_z_spin": ["Li 0.00 0.00 0.00 0.31", "Si -1.10 -1.93 1.10 0.37", "Si 1.96 1.10 1.06 0.37", "Si -1.06 1.10 -1.96 0.37", "Si 1.71 -1.66 -1.71 -0.16"]}, "spin_on_all_atoms_by_element": {"HSE06": {"Li": 0.32, "Si": 1.68}, "DD-PBE0": {"Li": 0.27, "Si": 1.73}, "r²SCAN": {"Li": 0.29, "Si": 1.71}, "PBEsol": {"Li": 0.22, "Si": 1.78}, "PBEsol on the mesh": {"Li": 0.25, "Si": 1.75}}, "isotopes": {"⁷Li": {"I": "3/2", "γ/2π_MHz/T": 16.548, "Q_barn": -0.04, "natural_abundance_percent": 92.41, "tests_on_radicals": {"with s-like spin": {"all_electron_a_in_HSE06_MHz": 385, "VASP's_error_percent": {"HSE06": -5, "r²SCAN": -7, "PBEsol": -4}}}}, "²⁹Si": {"I": "1/2", "γ/2π_MHz/T": -8.465, "natural_abundance_percent": 4.6832, "tests_on_radicals": {"with s-like spin": {"all_electron_a_in_HSE06_MHz": -416, "VASP's_error_percent": {"HSE06": 1, "r²SCAN": -5, "PBEsol": 2}}, "with pure p spin": {"all_electron_a_in_HSE06_MHz": -145, "VASP's_error_percent": {"HSE06": 3, "r²SCAN": -15, "PBEsol": 8}}, "VASP's_error_in_b_in_HSE06_percent": -1}}}, "about_the_shells": "No symmetry was imposed on the runs. The approximate point group has those of the crystal's operations that keep the nearby atoms within 0.07 Å (0.2 Å in a flexible network, if its bonds match), and the main spins and their couplings within 15%, in HSE06 or on a mesh if one was run. Spins and tensors are averaged over it, since the supercell and its k-point often have less symmetry than the defect. Where they split like nuclei by more than that, the group found is too low. A shell is the nuclei of one element that lie about as far from the defect's middle and whose principal values match within about 5% of the largest, by symmetry or by chance. Its values are their mean, and its place, neighbours and axis are those of one of them. Only the defect's own atoms, those with the most spin and the most strongly coupled are given, and none that lies nearly as close to the defect's image in the next cell. The values are for one frozen structure, whose spin can be gathered on fewer atoms than ESR finds. A real centre that hops or tunnels between like distortions shows their average, and one on another of the host's sites may differ.", "approximate_point_group": "C3v", "shells": [{"nucleus": "⁷Li", "count": 1, "role": "the defect's own", "place_Å": "0.00 0.00 0.00", "from_the_nearest_atom_with_the_most_spin_Å": 2.48, "neighbours": "3 Si at 2.48 to 2.49 Å", "spin_on_each_atom": {"HSE06": 0.315, "DD-PBE0": 0.274, "r²SCAN": 0.288, "PBEsol": 0.222, "PBEsol on the mesh": 0.253}, "spin_in_its_sphere_in_HSE06": {"s": 0.006, "p": 0.027}, "isotropic_a_MHz": {"HSE06": 26.6, "DD-PBE0": 16.2, "PBEsol": 6.48, "PBEsol on the mesh": 10.1}, "axial_b_MHz": {"HSE06": -2.78, "DD-PBE0": -2.25, "r²SCAN": -2.54, "PBEsol": -1.7, "PBEsol on the mesh": -1.95}, "principal_values_in_HSE06_MHz": [29.3, 29.3, 21.0], "axis_of_b_in_HSE06": "0.58 -0.58 -0.58", "quadrupole_coupling_eQVzz/h_MHz": {"HSE06": -0.11, "DD-PBE0": -0.13, "r²SCAN": -0.12, "PBEsol": -0.14, "PBEsol on the mesh": -0.12}}, {"nucleus": "²⁹Si", "count": 3, "role": "the one with the most spin in HSE06", "place_Å": "-1.10 -1.93 1.10", "neighbours": "3 Si at 2.32 to 2.35 Å and 1 Li at 2.48 Å", "spin_on_each_atom": {"HSE06": 0.373, "DD-PBE0": 0.316, "r²SCAN": 0.342, "PBEsol": 0.252, "PBEsol on the mesh": 0.279}, "spin_in_its_sphere_in_HSE06": {"s": 0.013, "p": 0.15, "d": 0.001}, "isotropic_a_MHz": {"HSE06": -45.0, "DD-PBE0": -36.1, "r²SCAN": -55.2, "PBEsol": -34.0, "PBEsol on the mesh": -36.5}, "axial_b_MHz": {"HSE06": -24.2, "DD-PBE0": -20.6, "r²SCAN": -22.3, "PBEsol": -16.1, "PBEsol on the mesh": -17.9}, "principal_values_in_HSE06_MHz": [-93.4, -21.1, -20.4], "axis_of_b_in_HSE06": "0.58 0.57 -0.58"}, {"nucleus": "²⁹Si", "count": 1, "caution": "Some of these results are doubtful; see the notes after them.", "place_Å": "1.71 -1.66 -1.71", "from_the_nearest_atom_with_the_most_spin_Å": 3.93, "neighbours": "3 Si at 2.35 to 2.36 Å", "spin_on_each_atom": {"HSE06": -0.165, "DD-PBE0": -0.071, "r²SCAN": -0.095, "PBEsol": -0.008, "PBEsol on the mesh": -0.035}, "spin_in_its_sphere_in_HSE06": {"s": -0.006, "p": -0.062, "d": 0.002}, "isotropic_a_MHz": {"HSE06": 19.8, "DD-PBE0": 4.64, "r²SCAN": 5.29, "PBEsol": -1.59, "PBEsol on the mesh": 2.41}, "axial_b_MHz": {"HSE06": 10.2, "DD-PBE0": 5.1, "r²SCAN": 6.4, "PBEsol": 1.74, "PBEsol on the mesh": 3.12}, "principal_values_in_HSE06_MHz": [40.3, 9.63, 9.63], "axis_of_b_in_HSE06": "0.58 -0.58 -0.58", "notes_on_the_results": {"caution": ["Between the one k-point and the mesh, PBEsol differs by over a third in this shell's largest hyperfine coupling, so every method is rough there."]}}, {"nucleus": "²⁹Si", "count": 3, "place_Å": "-3.70 -1.73 3.70", "from_the_nearest_atom_with_the_most_spin_Å": 3.69, "neighbours": "4 Si at 2.36 to 2.37 Å", "spin_on_each_atom": {"HSE06": 0.037, "DD-PBE0": 0.035, "r²SCAN": 0.036, "PBEsol": 0.032, "PBEsol on the mesh": 0.035}, "spin_in_its_sphere_in_HSE06": {"s": 0.003, "p": 0.014, "d": 0.001}, "isotropic_a_MHz": {"HSE06": -11.2, "DD-PBE0": -9.74, "r²SCAN": -12.2, "PBEsol": -8.89, "PBEsol on the mesh": -10.2}, "axial_b_MHz": {"HSE06": -2.61, "DD-PBE0": -2.42, "r²SCAN": -2.54, "PBEsol": -2.11, "PBEsol on the mesh": -2.24}, "principal_values_in_HSE06_MHz": [-16.4, -8.83, -8.31], "axis_of_b_in_HSE06": "0.58 0.57 -0.58"}, {"nucleus": "²⁹Si", "count": 6, "place_Å": "-3.72 1.01 -4.51", "from_the_nearest_atom_with_the_most_spin_Å": 3.69, "neighbours": "4 Si at 2.35 to 2.36 Å", "spin_on_each_atom": {"HSE06": 0.033, "DD-PBE0": 0.032, "r²SCAN": 0.032, "PBEsol": 0.03, "PBEsol on the mesh": 0.032}, "spin_in_its_sphere_in_HSE06": {"s": 0.002, "p": 0.013, "d": 0.001}, "isotropic_a_MHz": {"HSE06": -8.17, "DD-PBE0": -6.81, "r²SCAN": -9.3, "PBEsol": -6.15, "PBEsol on the mesh": -8.16}, "axial_b_MHz": {"HSE06": -2.33, "DD-PBE0": -2.21, "r²SCAN": -2.28, "PBEsol": -1.96, "PBEsol on the mesh": -2.08}, "principal_values_in_HSE06_MHz": [-12.8, -5.96, -5.72], "axis_of_b_in_HSE06": "0.61 -0.51 0.60"}, {"nucleus": "²⁹Si", "count": 3, "place_Å": "-5.06 -0.36 5.06", "from_the_nearest_atom_with_the_most_spin_Å": 5.82, "neighbours": "4 Si at 2.36 Å", "spin_on_each_atom": {"HSE06": 0.015, "DD-PBE0": 0.013, "r²SCAN": 0.013, "PBEsol": 0.012, "PBEsol on the mesh": 0.013}, "spin_in_its_sphere_in_HSE06": {"s": 0.001, "p": 0.005}, "isotropic_a_MHz": {"HSE06": -4.53, "DD-PBE0": -4.0, "r²SCAN": -4.7, "PBEsol": -3.82, "PBEsol on the mesh": -4.64}, "axial_b_MHz": {"HSE06": -0.98, "DD-PBE0": -0.86, "r²SCAN": -0.88, "PBEsol": -0.71, "PBEsol on the mesh": -0.79}, "principal_values_in_HSE06_MHz": [-6.48, -3.68, -3.41], "axis_of_b_in_HSE06": "0.62 -0.48 -0.62"}, {"nucleus": "²⁹Si", "count": 6, "place_Å": "5.86 5.11 -0.40", "from_the_nearest_atom_with_the_most_spin_Å": 5.78, "neighbours": "4 Si at 2.35 to 2.36 Å", "spin_on_each_atom": {"HSE06": 0.015, "DD-PBE0": 0.015, "r²SCAN": 0.016, "PBEsol": 0.016, "PBEsol on the mesh": 0.016}, "spin_in_its_sphere_in_HSE06": {"s": 0.001, "p": 0.006, "d": 0.001}, "isotropic_a_MHz": {"HSE06": -3.45, "DD-PBE0": -3.06, "r²SCAN": -4.1, "PBEsol": -3.17, "PBEsol on the mesh": -4.82}, "axial_b_MHz": {"HSE06": -1.05, "DD-PBE0": -1.1, "r²SCAN": -1.12, "PBEsol": -1.12, "PBEsol on the mesh": -0.91}, "principal_values_in_HSE06_MHz": [-5.54, -2.47, -2.34], "axis_of_b_in_HSE06": "0.67 0.66 -0.34"}, {"nucleus": "²⁹Si", "count": 3, "place_Å": "4.46 -1.71 -4.46", "from_the_nearest_atom_with_the_most_spin_Å": 6.68, "neighbours": "4 Si at 2.35 to 2.39 Å", "spin_on_each_atom": {"HSE06": -0.015, "DD-PBE0": -0.008, "r²SCAN": -0.011, "PBEsol": -0.002, "PBEsol on the mesh": -0.005}, "spin_in_its_sphere_in_HSE06": {"s": -0.001, "p": -0.007}, "isotropic_a_MHz": {"HSE06": 3.22, "DD-PBE0": 1.44, "r²SCAN": 2.33, "PBEsol": 0.56, "PBEsol on the mesh": 0.57}, "axial_b_MHz": {"HSE06": 1.15, "DD-PBE0": 0.7, "r²SCAN": 0.88, "PBEsol": 0.34, "PBEsol on the mesh": 0.46}, "principal_values_in_HSE06_MHz": [5.52, 2.19, 1.94], "axis_of_b_in_HSE06": "0.58 -0.58 -0.58"}], "zero_field_splitting": {"about": "It's for H = D(Sz² − S(S+1)/3) + E(Sx² − Sy²), and has only the electrons' magnetic dipole interaction, in one spin-polarised determinant. That leaves out spin–orbit coupling, which matters beside heavier atoms, or where two spins share one atom or a diatomic. It isn't corrected for spin contamination, which can change it by tens of per cent. A D or an E under about 150 MHz can be wholly the supercell's, and where E is near D/3, D's sign means little. Unless symmetry makes it zero, a small E beside a large D is rough, and is given only as a bound. It missed its check against 8 measured centres in diamond, SiC and h-BN: HSE06's median error in D's size was 42%, with 6 too large, and PBEsol's was 23%.", "D_MHz": {"HSE06": 1676, "DD-PBE0": 1044, "r²SCAN": 1267, "PBEsol": 607}, "size_of_E_MHz": {"HSE06": 0, "DD-PBE0": 0, "r²SCAN": 0, "PBEsol": 0}, "axis_in_HSE06": "0.58 -0.58 -0.58"}, "agreement_between_methods": {"about": "Each is against HSE06. The overlap is 1 − Σ|s − s′|/Σ(|s| + |s′|) over all atoms, and is 1 where their spins are the same. The counts and the mean are over the shells above that have a principal value of 5 MHz or more in HSE06, and the mean is of the changes' sizes, in the principal value whose axis lies nearest to that of HSE06's largest.", "DD-PBE0": {"overlap_of_the_atoms'_spins": 0.9, "shells_with_the_same_sign_of_a": "8 of 8", "same_strongest_shell": true, "mean_change_in_the_largest_principal_value_percent": 26}, "r²SCAN": {"overlap_of_the_atoms'_spins": 0.93, "shells_with_the_same_sign_of_a": "7 of 7", "same_strongest_shell": true, "mean_change_in_the_largest_principal_value_percent": 17}, "PBEsol": {"overlap_of_the_atoms'_spins": 0.78, "shells_with_the_same_sign_of_a": "7 of 8", "same_strongest_shell": true, "mean_change_in_the_largest_principal_value_percent": 42}}, "host_crystal": {"space_group": "Fd-3m", "primitive_cell_Å": ["0.0000 2.7221 -2.7221", "-2.7221 -2.7221 0.0000", "0.0000 2.7221 2.7221"], "supercell_matrix": [[-3, -6, -3], [-3, 0, 3], [-3, 0, -3]], "nearest_image_Å": 16.3}, "run_times": ["a rough start in PBEsol or PBEsol+U, an HSE06 relaxation, and the couplings in HSE06 and then in the three other methods, and in PBEsol on a mesh, in VASP (216 atoms): 22,586 s on 32 vCPUs (AMD EPYC).", "a rough start in PBEsol or PBEsol+U and an HSE06 relaxation of the other state, in VASP (216 atoms): 8,301 s on 32 vCPUs (Intel Xeon)."]}